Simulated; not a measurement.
{"subject": "Diffusion of Ge along the Σ3 (112)[1-10] symmetric tilt boundary of Mo (bcc)", "series": ["Solutes and the host's own atoms diffusing along the Σ3 (112)[1-10] symmetric tilt boundary of Mo (bcc), in which the moving element changes", "Diffusion of Ge along grain boundaries of Mo (bcc), in which the boundary changes", "Diffusion of Ge along the Σ3 (112)[1-10] symmetric tilt boundary of metals, in which the host changes"], "method": "Plane-wave PAW r²SCAN, at a cutoff of 450 eV, with no spin–orbit coupling, zero-point energy, tunnelling or entropy. The periodic cell has 120 sites and one defect, 8.9 Å from its images. Its size is fixed, as are the atoms at its second boundary, 12.9 Å away. The perfect crystal's cell has 128 sites, and meshes that are about as dense. A learned potential proposed the defect's forms and the hops between them, some of several atoms at once, within about 4.5 Å of the boundary. An optimiser of ours then relaxed on r²SCAN's forces the forms that might be lowest, and the forms and saddles of the lowest routes, aiming at 0.03 eV/Å, on 6 k-points and with a Gaussian smearing of 0.25 eV. Those runs had no spin. It passed by those of the host's hops that the potential, corrected by the case's DFT results, put about 0.3 eV or more under their route's top. Hops in which atoms pass from site to site in a ring round the cell were left out. Each relaxed hop was traced from end to end, in steps that move no atom by more than about 1 Å, so a short one may have no points but its ends and its top. No frequencies were calculated. Each energy is a single point on 30 k-points, with a search for lower electronic states, extrapolated from a smearing of 0.15 eV. There the program solves a few k-points and interpolates to the rest, and the search's trials take a coarser mesh. The other methods are such single points on r²SCAN's deciding structures, on 30 k-points, scaled to their own volume of Mo: PBEsol (300 eV, lengths × 0.9932) and RPBE (300 eV, lengths × 1.008). Lengths, charges and moments are r²SCAN's. A route is a chain of hops that carries Ge on without end, at least partly along the named direction, and its migration barrier is its highest point over that defect's lowest form. A guest and its vacancy or extra atom travel together, within about half the cell's width, so routes on which they part are left out. Each activation energy counts from the lowest state in its own cell, so where the boundary binds the mover it can have a higher one than the crystal and still carry more. An activation energy adds the cost of forming that defect from the lowest state of Ge in the same cell, with the host's atoms taken from or given to the perfect crystal.", "known_errors": "In random cases without a gap, a second search, twice as hard and on another potential, changed the easiest direction's value by 0.03 eV on average (2% of the mean value), and by over 0.1 eV in 4 of 32, and the other direction's by 0.02 eV on average (1% of the mean value), and by over 0.1 eV in 3 of 32. In tests, mostly of metals' grain boundaries, a new search in a cell of about twice the area changed the easiest direction's value by 0.15 eV on average (8% of the mean value), and by over 0.1 eV in 7 of 12, and the other direction's by 0.13 eV on average (6% of the mean value), and by over 0.1 eV in 3 of 11. One ordered boundary or interface at 0 K isn't a real one, which is more disordered and has many routes.", "lab_check": "This sort missed its lab check, of activation energies in metals. Differences between guests in one metal were off by 0.41 eV, or 148% of their measured size. Differences between metals' self-diffusion were off by 0.50 eV, or 54% of their measured size. Most guests' measurements are of the triple product, which includes segregation, and were compared with the route's top over the guest in the perfect crystal. The median of three of our higher-energy boundaries stood for a polycrystal. Each was taken in its easiest direction, though a real polycrystal needs the harder ones too.", "clean_boundary": {"method": "r²SCAN", "crystal": "bcc", "sigma": 3, "disorientation_deg": 60.0, "energy_J_m2": 0.627, "excess_volume_A": 0.07, "work_of_separation_J_m2": 5.64, "roomiest_hole_radius_A": 1.95, "roomiest_hole_radius_in_the_bulk_A": 1.76, "repeat_in_coincidence_cells": 1, "found_by": "A search of 3,682 trials on interatomic potentials, ranked by the learned PET-MAD, varied the grains' slide, the boundary's number of atoms and its repeat, at the crystal's composition. r²SCAN relaxed the lowest candidates, and this is the lowest of those that ended soundly, or the simplest that ties with it."}, "doubts": ["Some of these results are doubtful; see the notes after them."], "in_the_perfect_crystal": [{"defect": "Ge on a site", "searched": {"PET-MAD": {"starts": 5, "forms": 1}, "r²SCAN": {"forms": 1}}, "forms": [{"form": "A", "Ge": {"neighbours_A": {"Mo": [2.75, 2.75, 2.75, 2.76, 2.76, 2.76, 2.76, 2.76, 3.12, 3.12, 3.12, 3.12, 3.12, 3.12]}, "next_atom_beyond_those_A": 4.46, "Voronoi_volume_A3": 15.9, "from_the_nearest_Mo_site_A": 0.0, "Bader_charge_e": -0.57}, "over_the_lowest_form_eV": {"r²SCAN": 0.0}}], "lowest_form_over_the_lowest_state_of_Ge_here_eV": {"r²SCAN": 0.0, "PBEsol": 0.0, "RPBE": 0.0}}, {"defect": "Ge in place of Mo, with one Mo vacancy", "searched": {"PET-MAD": {"starts": 25, "forms": 7, "paths": 15}, "r²SCAN": {"forms": 2, "paths": 2}}, "forms": [{"form": "A", "Ge": {"neighbours_A": {"Mo": [2.7, 2.7, 2.7, 2.81, 2.81, 2.81, 2.93, 2.99, 2.99, 2.99, 3.24, 3.25, 3.25]}, "next_atom_beyond_those_A": 4.28, "Voronoi_volume_A3": 17.7, "from_the_nearest_Mo_site_A": 0.2, "Bader_charge_e": -0.55}, "emptiest_Mo_site_before_it_was_emptied": {"neighbours_A": {"Mo": [2.73, 2.73, 2.73, 2.73, 2.73, 2.73, 2.73, 2.73, 3.15, 3.15, 3.15, 3.15, 3.15, 3.15]}, "next_atom_beyond_those_A": 4.46, "Voronoi_volume_A3": 15.6}, "nearest_atom_to_that_site_now_A": 2.52, "Ge_to_that_A": 2.52, "over_the_lowest_form_eV": {"r²SCAN": 0.0}}, {"form": "B", "Ge": {"neighbours_A": {"Mo": [2.73, 2.73, 2.73, 2.73, 2.77, 2.77, 2.77, 2.77, 3.11, 3.11, 3.11, 3.11, 3.16]}, "next_atom_beyond_those_A": 4.41, "Voronoi_volume_A3": 16.2, "from_the_nearest_Mo_site_A": 0.04, "Bader_charge_e": -0.63}, "emptiest_Mo_site_before_it_was_emptied": {"neighbours_A": {"Mo": [2.73, 2.73, 2.73, 2.73, 2.73, 2.73, 2.73, 2.73, 3.15, 3.15, 3.15, 3.15, 3.15, 3.15]}, "next_atom_beyond_those_A": 4.46, "Voronoi_volume_A3": 15.6}, "nearest_atom_to_that_site_now_A": 2.71, "Ge_to_that_A": 3.11, "over_the_lowest_form_eV": {"r²SCAN": 0.33}}], "lowest_form_over_the_lowest_state_of_Ge_here_eV": {"r²SCAN": 2.68, "PBEsol": 2.64, "RPBE": 2.41}, "main_hops": [{"hop": 1, "between_forms": ["A", "A"], "atoms_that_move_A": [["Ge", 2.32]], "Ge_at_the_top": {"neighbours_A": {"Mo": [2.63, 2.63, 2.63, 2.63, 2.64, 2.64]}, "next_atom_beyond_those_A": 3.41, "Voronoi_volume_A3": 19.2, "Bader_charge_e": -0.4}, "top_over_its_two_ends_eV": {"r²SCAN": [0.41, 0.41]}, "top_over_the_lowest_form_eV": {"r²SCAN": 0.41}}, {"hop": 2, "between_forms": ["A", "B"], "atoms_that_move_A": [["Mo", 2.69]], "Mo_at_the_top": {"neighbours_A": {"Mo": [2.65, 2.65, 2.66, 2.69, 2.69], "Ge": [2.67]}, "next_atom_beyond_those_A": 3.28, "Voronoi_volume_A3": 19.2, "Bader_charge_e": 0.17}, "top_over_its_two_ends_eV": {"r²SCAN": [1.52, 1.19]}, "top_over_the_lowest_form_eV": {"r²SCAN": 1.52}}], "lowest_route_in_any_direction": {"hops_in_a_repeat": 5, "repeat_A": 2.74, "highest_hop": 2, "migration_barrier_eV": {"r²SCAN": 1.52, "PBEsol": 1.4, "RPBE": 1.35}}}, {"defect": "Ge as an interstitial, or on a site beside an interstitial Mo atom", "not_calculated": "The learned potential put this defect's forms, and any routes that it found, over 1 eV above another's."}], "at_the_boundary": [{"defect": "Ge on a site", "searched": {"PET-MAD": {"starts": 20, "forms": 4}, "r²SCAN": {"forms": 3}}, "forms": [{"form": "A", "Ge": {"height_A": 1.39, "neighbours_A": {"Mo": [2.69, 2.7, 2.71, 2.71, 2.75, 2.77, 2.8, 2.81, 3.05, 3.1, 3.1, 3.16, 3.16]}, "next_atom_beyond_those_A": 3.86, "Voronoi_volume_A3": 15.9, "from_the_nearest_Mo_site_A": 0.04, "Bader_charge_e": -0.6}, "over_the_lowest_form_eV": {"r²SCAN": 0.0}}], "lowest_form_over_the_lowest_state_of_Ge_here_eV": {"r²SCAN": 0.0, "PBEsol": 0.0, "RPBE": 0.0}}, {"defect": "Ge in place of Mo, with one Mo vacancy", "searched": {"PET-MAD": {"starts": 111, "forms": 89, "paths": 288}, "r²SCAN": {"forms": 12, "paths": 9, "further_tops_looked_at": 2}}, "forms": [{"form": "A", "Ge": {"height_A": 1.38, "neighbours_A": {"Mo": [2.63, 2.67, 2.73, 2.73, 2.8, 2.8, 2.94, 2.94, 2.97, 3.19]}, "next_atom_beyond_those_A": 3.32, "Voronoi_volume_A3": 17.9, "from_the_nearest_Mo_site_A": 0.24, "Bader_charge_e": -0.54}, "emptiest_Mo_site_before_it_was_emptied": {"height_A": 1.36, "neighbours_A": {"Mo": [2.69, 2.71, 2.71, 2.72, 2.73, 2.73, 2.77, 2.77, 3.13, 3.14, 3.14, 3.17, 3.17]}, "next_atom_beyond_those_A": 3.85, "Voronoi_volume_A3": 15.9}, "nearest_atom_to_that_site_now_A": 2.5, "Ge_to_that_A": 2.5, "over_the_lowest_form_eV": {"r²SCAN": 0.0}}, {"form": "B", "Ge": {"height_A": 1.3, "neighbours_A": {"Mo": [2.64, 2.65, 2.65, 2.86, 2.9, 2.9, 2.9, 2.9, 2.91, 3.14, 3.42, 3.43, 3.43]}, "next_atom_beyond_those_A": 4.08, "Voronoi_volume_A3": 18.0, "from_the_nearest_Mo_site_A": 0.46, "Bader_charge_e": -0.54}, "emptiest_Mo_site_before_it_was_emptied": {"height_A": 1.36, "neighbours_A": {"Mo": [2.69, 2.71, 2.71, 2.72, 2.73, 2.73, 2.77, 2.77, 3.13, 3.14, 3.14, 3.17, 3.17]}, "next_atom_beyond_those_A": 3.85, "Voronoi_volume_A3": 15.9}, "nearest_atom_to_that_site_now_A": 2.27, "Ge_to_that_A": 2.27, "over_the_lowest_form_eV": {"r²SCAN": 0.06}}, {"form": "C", "Ge": {"height_A": 2.52, "neighbours_A": {"Mo": [2.71, 2.72, 2.72, 2.77, 2.78, 2.8, 2.92, 2.97, 3.0, 3.04, 3.22, 3.23, 3.24]}, "next_atom_beyond_those_A": 4.25, "Voronoi_volume_A3": 17.6, "from_the_nearest_Mo_site_A": 0.19, "Bader_charge_e": -0.57}, "emptiest_Mo_site_before_it_was_emptied": {"height_A": 1.36, "neighbours_A": {"Mo": [2.69, 2.71, 2.71, 2.72, 2.73, 2.73, 2.77, 2.77, 3.13, 3.14, 3.14, 3.17, 3.17]}, "next_atom_beyond_those_A": 3.85, "Voronoi_volume_A3": 15.9}, "nearest_atom_to_that_site_now_A": 2.52, "Ge_to_that_A": 2.52, "over_the_lowest_form_eV": {"r²SCAN": 0.28}}, {"form": "D", "Ge": {"height_A": 1.49, "neighbours_A": {"Mo": [2.66, 2.68, 2.74, 2.76, 2.81, 2.83, 2.9, 2.95, 2.96, 3.03, 3.3, 3.31]}, "next_atom_beyond_those_A": 3.84, "Voronoi_volume_A3": 17.9, "from_the_nearest_Mo_site_A": 0.29, "Bader_charge_e": -0.58}, "emptiest_Mo_site_before_it_was_emptied": {"height_A": 2.61, "neighbours_A": {"Mo": [2.71, 2.71, 2.72, 2.73, 2.73, 2.73, 2.73, 2.76, 3.14, 3.14, 3.14, 3.14, 3.15, 3.19]}, "next_atom_beyond_those_A": 4.44, "Voronoi_volume_A3": 15.6}, "nearest_atom_to_that_site_now_A": 2.42, "Ge_to_that_A": 2.42, "over_the_lowest_form_eV": {"r²SCAN": 0.31}}, {"form": "E", "Ge": {"height_A": 1.34, "neighbours_A": {"Mo": [2.66, 2.71, 2.71, 2.73, 2.73, 2.8, 2.81, 2.81, 3.03, 3.08, 3.09, 3.15, 3.15]}, "next_atom_beyond_those_A": 3.93, "Voronoi_volume_A3": 15.9, "from_the_nearest_Mo_site_A": 0.09, "Bader_charge_e": -0.63}, "emptiest_Mo_site_before_it_was_emptied": {"height_A": 1.36, "neighbours_A": {"Mo": [2.69, 2.71, 2.71, 2.72, 2.73, 2.73, 2.77, 2.77, 3.13, 3.14, 3.14, 3.17, 3.17]}, "next_atom_beyond_those_A": 3.85, "Voronoi_volume_A3": 15.9}, "nearest_atom_to_that_site_now_A": 2.57, "Ge_to_that_A": 3.77, "over_the_lowest_form_eV": {"r²SCAN": 0.33}}, {"form": "F", "Ge": {"height_A": 1.18, "neighbours_A": {"Mo": [2.73, 2.74, 2.74, 2.77, 2.77, 2.79, 2.87, 3.04, 3.05, 3.19, 3.2, 3.2]}, "next_atom_beyond_those_A": 3.67, "Voronoi_volume_A3": 18.3, "from_the_nearest_Mo_site_A": 0.19, "Bader_charge_e": -0.56}, "emptiest_Mo_site_before_it_was_emptied": {"height_A": 1.36, "neighbours_A": {"Mo": [2.69, 2.71, 2.71, 2.72, 2.73, 2.73, 2.77, 2.77, 3.13, 3.14, 3.14, 3.17, 3.17]}, "next_atom_beyond_those_A": 3.85, "Voronoi_volume_A3": 15.9}, "nearest_atom_to_that_site_now_A": 2.53, "Ge_to_that_A": 2.53, "over_the_lowest_form_eV": {"r²SCAN": 0.33}}, {"form": "G", "Ge": {"height_A": 1.36, "neighbours_A": {"Mo": [2.67, 2.69, 2.73, 2.73, 2.76, 2.77, 2.79, 2.79, 3.08, 3.08, 3.08, 3.17, 3.17]}, "next_atom_beyond_those_A": 3.86, "Voronoi_volume_A3": 15.9, "from_the_nearest_Mo_site_A": 0.0, "Bader_charge_e": -0.63}, "emptiest_Mo_site_before_it_was_emptied": {"height_A": 1.36, "neighbours_A": {"Mo": [2.69, 2.71, 2.71, 2.72, 2.73, 2.73, 2.77, 2.77, 3.13, 3.14, 3.14, 3.17, 3.17]}, "next_atom_beyond_those_A": 3.85, "Voronoi_volume_A3": 15.9}, "nearest_atom_to_that_site_now_A": 2.56, "Ge_to_that_A": 3.85, "over_the_lowest_form_eV": {"r²SCAN": 0.37}}, {"form": "H", "Ge": {"height_A": 2.59, "neighbours_A": {"Mo": [2.71, 2.74, 2.75, 2.75, 2.76, 2.76, 2.77, 2.77, 3.09, 3.1, 3.11, 3.13, 3.15]}, "next_atom_beyond_those_A": 4.41, "Voronoi_volume_A3": 16.2, "from_the_nearest_Mo_site_A": 0.02, "Bader_charge_e": -0.64}, "emptiest_Mo_site_before_it_was_emptied": {"height_A": 1.36, "neighbours_A": {"Mo": [2.69, 2.71, 2.71, 2.72, 2.73, 2.73, 2.77, 2.77, 3.13, 3.14, 3.14, 3.17, 3.17]}, "next_atom_beyond_those_A": 3.85, "Voronoi_volume_A3": 15.9}, "nearest_atom_to_that_site_now_A": 2.56, "Ge_to_that_A": 3.13, "over_the_lowest_form_eV": {"r²SCAN": 0.52}}, {"form": "I", "Ge": {"height_A": 2.61, "neighbours_A": {"Mo": [2.71, 2.71, 2.72, 2.78, 2.79, 2.79, 2.92, 2.96, 2.96, 3.0, 3.23, 3.23, 3.29]}, "next_atom_beyond_those_A": 4.29, "Voronoi_volume_A3": 17.5, "from_the_nearest_Mo_site_A": 0.2, "Bader_charge_e": -0.57}, "emptiest_Mo_site_before_it_was_emptied": {"height_A": 2.61, "neighbours_A": {"Mo": [2.71, 2.71, 2.72, 2.73, 2.73, 2.73, 2.73, 2.76, 3.14, 3.14, 3.14, 3.14, 3.15, 3.19]}, "next_atom_beyond_those_A": 4.44, "Voronoi_volume_A3": 15.6}, "nearest_atom_to_that_site_now_A": 2.53, "Ge_to_that_A": 2.53, "over_the_lowest_form_eV": {"r²SCAN": 0.65}}], "lowest_form_over_the_lowest_state_of_Ge_here_eV": {"r²SCAN": 2.34, "PBEsol": 2.34, "RPBE": 2.11}, "main_hops": [{"hop": 1, "between_forms": ["D", "C"], "atoms_that_move_A": [["Ge", 2.23]], "Ge_at_the_top": {"height_A": 1.95, "neighbours_A": {"Mo": [2.63, 2.64, 2.65, 2.65, 2.65, 2.66]}, "next_atom_beyond_those_A": 3.31, "Voronoi_volume_A3": 19.1, "Bader_charge_e": -0.45}, "top_over_its_two_ends_eV": {"r²SCAN": [0.35, 0.38]}, "top_over_the_lowest_form_eV": {"r²SCAN": 0.66}}, {"hop": 2, "between_forms": ["B", "E"], "atoms_that_move_A": [["Mo", 2.43]], "Mo_at_the_top": {"height_A": 0.18, "neighbours_A": {"Mo": [2.61, 2.61, 2.74, 2.74, 2.79, 2.89], "Ge": [3.02]}, "next_atom_beyond_those_A": 3.31, "Voronoi_volume_A3": 19.5, "Bader_charge_e": 0.15}, "top_over_its_two_ends_eV": {"r²SCAN": [1.27, 1.01]}, "top_over_the_lowest_form_eV": {"r²SCAN": 1.34}}, {"hop": 3, "between_forms": ["B", "G"], "atoms_that_move_A": [["Mo", 2.49], ["Ge", 2.27]], "Ge_at_the_top": {"height_A": 1.38, "neighbours_A": {"Mo": [2.66, 2.71, 2.75, 2.75, 2.78, 2.78, 2.78, 2.83, 3.0, 3.0, 3.13, 3.23, 3.23]}, "next_atom_beyond_those_A": 3.99, "Voronoi_volume_A3": 16.2, "Bader_charge_e": -0.62}, "top_over_its_two_ends_eV": {"r²SCAN": [1.33, 1.02]}, "top_over_the_lowest_form_eV": {"r²SCAN": 1.4}}, {"hop": 4, "between_forms": ["F", "E"], "atoms_that_move_A": [["Mo", 2.71]], "Mo_at_the_top": {"height_A": 1.34, "neighbours_A": {"Mo": [2.6, 2.65, 2.65, 2.77, 2.77, 2.88, 3.08, 3.09], "Ge": [3.02]}, "next_atom_beyond_those_A": 3.57, "Voronoi_volume_A3": 19.0, "Bader_charge_e": 0.1}, "top_over_its_two_ends_eV": {"r²SCAN": [1.1, 1.11]}, "top_over_the_lowest_form_eV": {"r²SCAN": 1.43}}, {"hop": 5, "between_forms": ["H", "I"], "atoms_that_move_A": [["Mo", 2.64]], "Mo_at_the_top": {"height_A": 1.84, "neighbours_A": {"Mo": [2.64, 2.66, 2.67, 2.7, 2.72], "Ge": [2.67]}, "next_atom_beyond_those_A": 3.16, "Voronoi_volume_A3": 18.9, "Bader_charge_e": 0.14}, "top_over_its_two_ends_eV": {"r²SCAN": [1.14, 1.01]}, "top_over_the_lowest_form_eV": {"r²SCAN": 1.66}}], "lowest_route_along_[1-10]": {"hops_in_a_repeat": 14, "repeat_A": {"[1-10]": 4.46, "[11-1]": 0.0}, "highest_hop": 5, "migration_barrier_eV": {"r²SCAN": 1.66, "PBEsol": 1.55, "RPBE": 1.5}}, "lowest_route_along_[11-1]": {"hops_in_a_repeat": 4, "repeat_A": {"[1-10]": 0.0, "[11-1]": 2.73}, "highest_hop": 4, "migration_barrier_eV": {"r²SCAN": 1.43, "PBEsol": 1.34, "RPBE": 1.29}}}, {"defect": "Ge as an interstitial, or on a site beside an interstitial Mo atom", "searched": {"PET-MAD": {"starts": 118, "forms": 31, "paths": 729}, "r²SCAN": {"forms": 8, "paths": 9, "further_tops_looked_at": 38}}, "forms": [{"form": "A", "Ge": {"height_A": 1.55, "neighbours_A": {"Mo": [2.28, 2.32, 2.51, 2.69, 2.69, 2.73, 2.74]}, "next_atom_beyond_those_A": 2.92, "Voronoi_volume_A3": 14.0, "from_the_nearest_Mo_site_A": 0.77, "Bader_charge_e": -0.6}, "Mo_atom_farthest_off_a_site": {"height_A": 1.14, "neighbours_A": {"Ge": [2.28], "Mo": [2.33, 2.62, 2.62, 2.76, 2.76, 2.81, 2.84, 2.92]}, "next_atom_beyond_those_A": 3.35, "Voronoi_volume_A3": 14.3, "from_the_nearest_Mo_site_A": 1.25}, "Ge_to_that_A": 2.28, "host_atoms_well_off_their_sites": 2, "over_the_lowest_form_eV": {"r²SCAN": 0.0}}, {"form": "B", "Ge": {"height_A": 0.01, "neighbours_A": {"Mo": [2.3, 2.33, 2.33, 2.43, 2.44, 2.56, 2.93, 2.96, 2.97]}, "next_atom_beyond_those_A": 3.69, "Voronoi_volume_A3": 12.8, "from_the_nearest_Mo_site_A": 1.62, "Bader_charge_e": -0.74}, "over_the_lowest_form_eV": {"r²SCAN": 0.1}}, {"form": "C", "Ge": {"height_A": 1.23, "neighbours_A": {"Mo": [2.3, 2.3, 2.37, 2.39, 2.51, 2.58]}, "next_atom_beyond_those_A": 2.91, "Voronoi_volume_A3": 12.8, "from_the_nearest_Mo_site_A": 1.49, "Bader_charge_e": -0.73}, "host_atoms_well_off_their_sites": 1, "over_the_lowest_form_eV": {"r²SCAN": 1.04}}, {"form": "D", "Ge": {"height_A": 0.14, "neighbours_A": {"Mo": [2.25, 2.27]}, "next_atom_beyond_those_A": 2.57, "Voronoi_volume_A3": 13.8, "from_the_nearest_Mo_site_A": 1.31, "Bader_charge_e": -0.61}, "host_atoms_well_off_their_sites": 2, "over_the_lowest_form_eV": {"r²SCAN": 1.15}}], "lowest_form_over_the_lowest_state_of_Ge_here_eV": {"r²SCAN": 4.3, "PBEsol": 4.37, "RPBE": 4.14}, "main_hops": [{"hop": 1, "between_forms": ["B", "D"], "atoms_that_move_A": [["Ge", 1.58], ["Mo", 0.97]], "Ge_at_the_top": {"height_A": 0.14, "neighbours_A": {"Mo": [2.25, 2.27]}, "next_atom_beyond_those_A": 2.57, "Voronoi_volume_A3": 13.8, "Bader_charge_e": -0.61}, "top": "Its higher end, as no barrier was found between the two.", "top_over_its_two_ends_eV": {"r²SCAN": [1.05, 0.0]}, "top_over_the_lowest_form_eV": {"r²SCAN": 1.15}}, {"hop": 2, "between_forms": ["D", "C"], "atoms_that_move_A": [["Ge", 1.76], ["Mo", 1.12], ["Mo", 0.81]], "Ge_at_the_top": {"height_A": 0.43, "neighbours_A": {"Mo": [2.23, 2.28, 2.49, 2.51, 2.54, 2.75]}, "next_atom_beyond_those_A": 2.83, "Voronoi_volume_A3": 13.6, "Bader_charge_e": -0.63}, "top_over_its_two_ends_eV": {"r²SCAN": [0.14, 0.25]}, "top_over_the_lowest_form_eV": {"r²SCAN": 1.29}}], "lowest_route_along_[1-10]": {"hops_in_a_repeat": 4, "repeat_A": {"[1-10]": 4.46, "[11-1]": 0.0}, "highest_hop": 1, "migration_barrier_eV": {"r²SCAN": 1.15, "PBEsol": 1.15, "RPBE": 1.07}}, "lowest_route_along_[11-1]": {"hops_in_a_repeat": 4, "repeat_A": {"[1-10]": 4.46, "[11-1]": 2.73}, "highest_hop": 2, "migration_barrier_eV": {"r²SCAN": 1.29, "PBEsol": 1.26, "RPBE": 1.17}}}], "result": {"in the perfect crystal": {"carried_in_r²SCAN_by": "Ge in place of Mo, with one Mo vacancy", "activation_energy_eV": {"r²SCAN": 4.2, "PBEsol": 4.04, "RPBE": 3.76}}, "along [1-10]": {"carried_in_r²SCAN_by": "Ge in place of Mo, with one Mo vacancy", "activation_energy_eV": {"r²SCAN": 3.99, "PBEsol": 3.89, "RPBE": 3.62}}, "along [11-1]": {"carried_in_r²SCAN_by": "Ge in place of Mo, with one Mo vacancy", "activation_energy_eV": {"r²SCAN": 3.77, "PBEsol": 3.68, "RPBE": 3.4}}, "segregation_energy_eV_negative_if_bound": {"r²SCAN": -0.26, "PBEsol": -0.22, "RPBE": -0.24}, "easiest_top_over_the_lowest_state_in_the_perfect_crystal_eV": {"r²SCAN": 3.51, "PBEsol": 3.47, "RPBE": 3.16}, "easiest_direction_less_the_perfect_crystal_eV": {"r²SCAN": -0.43, "PBEsol": -0.35, "RPBE": -0.36}, "agreement": "The methods agree on the sign. In r²SCAN, PBEsol and RPBE the activation energy is lower along the boundary. They span 0.08 eV, or 19% of the largest.", "with_the_segregation_energy_counted": {"about": "That difference plus the segregation energy is the change in the activation energy of the flux of Ge, while it's dilute and in equilibrium with the perfect crystal. A strongly bound one soon fills its sites, and then gains less.", "easiest_direction_less_the_perfect_crystal_eV": {"r²SCAN": -0.69, "PBEsol": -0.57, "RPBE": -0.59}, "agreement": "The methods agree on the sign. In r²SCAN, PBEsol and RPBE that flux has a lower activation energy along the boundary. They span 0.12 eV, or 17% of the largest."}, "log10_rates": {"about": "The common logarithm of (kT/h) exp(−E/kT), per second, with that activation energy as E. The prefactor is assumed, and entropies and correlation are left out, so it may be off by a few powers of ten.", "at_100_C": {"easiest direction": {"r²SCAN": -38.0, "PBEsol": -36.8, "RPBE": -33.0, "spread": 5.0}, "perfect crystal": {"r²SCAN": -43.8, "PBEsol": -41.7, "RPBE": -37.9, "spread": 5.9}}, "at_400_C": {"easiest direction": {"r²SCAN": -15.1, "PBEsol": -14.4, "RPBE": -12.3, "spread": 2.8}, "perfect crystal": {"r²SCAN": -18.3, "PBEsol": -17.1, "RPBE": -15.0, "spread": 3.3}}}}, "structures": {"of": "Ge in place of Mo, with one Mo vacancy, at the boundary, relaxed in r²SCAN", "cell_A": [[8.9117, 0.0, 0.0], [4.4559, 8.186, 0.0], [0.0, 0.0, 25.8702]], "boundary_at_z_A": 12.94, "symbols": "Mo Mo Mo Mo Mo Mo Mo Mo Mo Mo Mo Mo Mo Mo Mo Mo Mo Mo Mo Mo Mo Mo Mo Mo Mo Mo Mo Mo Mo Mo Mo Mo Mo Mo Mo Mo Mo Mo Mo Mo Mo Mo Mo Mo Mo Mo Mo Mo Mo Mo Mo Mo Mo Mo Mo Mo Mo Mo Mo Mo Mo Mo Mo Mo Mo Mo Mo Mo Mo Mo Mo Mo Mo Mo Mo Mo Mo Mo Mo Mo Mo Mo Mo Mo Mo Mo Mo Mo Mo Mo Mo Mo Mo Mo Mo Mo Mo Mo Mo Mo Mo Mo Mo Mo Mo Mo Mo Mo Mo Mo Mo Mo Mo Mo Mo Mo Mo Mo Ge", "lowest_form_A": [[2.23, 0.47, 0.0], [0.0, 2.27, 1.36], [0.0, 2.27, 24.51], [6.68, 0.47, 0.0], [4.46, 2.27, 1.36], [4.46, 2.27, 24.51], [6.68, 3.2, 0.0], [4.46, 5.0, 1.36], [4.46, 5.0, 24.51], [6.68, 5.92, 0.0], [4.46, 7.73, 1.36], [4.46, 7.73, 24.51], [11.14, 3.2, 0.0], [8.91, 5.0, 1.36], [8.91, 5.0, 24.51], [11.14, 5.92, 0.0], [8.91, 7.73, 1.36], [8.91, 7.73, 24.51], [2.23, 1.38, 2.62], [-0.0, 0.46, 3.91], [2.23, 2.28, 5.19], [-0.0, 1.37, 6.48], [2.23, 0.48, 7.77], [-0.0, 2.28, 9.11], [2.24, 1.37, 10.33], [2.22, 2.28, 12.92], [-0.01, 0.46, 14.21], [2.22, 1.36, 15.54], [-0.0, 2.28, 16.8], [2.22, 0.46, 18.1], [-0.0, 1.36, 19.38], [2.22, 2.27, 20.68], [-0.0, 0.45, 21.96], [2.23, 1.37, 23.25], [6.68, 1.38, 2.62], [4.45, 0.45, 3.91], [6.68, 2.28, 5.19], [4.45, 1.37, 6.5], [6.68, 0.48, 7.77], [4.45, 2.29, 9.06], [6.67, 1.37, 10.33], [4.45, 0.51, 11.59], [6.68, 2.27, 12.92], [4.45, 0.43, 14.29], [6.69, 1.36, 15.54], [4.45, 2.27, 16.81], [6.68, 0.46, 18.1], [4.45, 1.36, 19.39], [6.68, 2.27, 20.68], [4.45, 0.45, 21.97], [6.68, 1.37, 23.25], [6.68, 4.1, 2.62], [4.45, 3.18, 3.91], [6.68, 5.01, 5.2], [4.45, 4.11, 6.5], [6.69, 3.2, 7.77], [4.45, 5.02, 9.06], [6.65, 4.11, 10.34], [4.45, 3.27, 11.57], [6.66, 4.99, 12.95], [4.45, 3.15, 14.27], [6.68, 4.09, 15.52], [4.45, 5.0, 16.78], [6.68, 3.19, 18.1], [4.45, 4.09, 19.39], [6.68, 5.0, 20.68], [4.45, 3.17, 21.96], [6.68, 4.1, 23.25], [6.68, 6.83, 2.62], [4.45, 5.9, 3.91], [6.68, 7.74, 5.19], [4.45, 6.83, 6.47], [6.69, 5.93, 7.78], [4.45, 7.71, 9.02], [6.64, 6.82, 10.38], [6.7, 7.7, 12.92], [4.45, 5.89, 14.17], [6.66, 6.81, 15.53], [4.45, 7.73, 16.78], [6.68, 5.92, 18.09], [4.45, 6.81, 19.38], [6.68, 7.72, 20.68], [4.45, 5.9, 21.96], [6.68, 6.83, 23.25], [11.14, 4.1, 2.62], [8.91, 3.18, 3.91], [11.14, 5.01, 5.2], [8.91, 4.09, 6.5], [11.13, 3.2, 7.77], [8.91, 5.03, 9.08], [11.17, 4.11, 10.34], [8.91, 3.19, 11.59], [11.15, 4.99, 12.95], [8.91, 3.22, 14.29], [11.14, 4.09, 15.52], [8.91, 5.01, 16.82], [11.14, 3.19, 18.1], [8.91, 4.09, 19.39], [11.14, 5.0, 20.68], [8.91, 3.17, 21.96], [11.14, 4.1, 23.25], [11.14, 6.83, 2.62], [8.91, 5.91, 3.91], [11.14, 7.74, 5.19], [8.91, 6.83, 6.49], [11.13, 5.93, 7.78], [8.91, 7.74, 9.07], [11.18, 6.82, 10.38], [8.91, 5.91, 11.58], [11.11, 7.71, 12.92], [8.9, 5.92, 14.28], [11.15, 6.81, 15.53], [8.91, 7.73, 16.81], [11.14, 5.91, 18.09], [8.91, 6.82, 19.39], [11.14, 7.72, 20.68], [8.91, 5.9, 21.96], [11.14, 6.83, 23.25], [-0.0, 0.22, 11.55]], "top_of_the_easiest_route_A": [[2.23, 0.47, 0.0], [0.0, 2.27, 1.36], [0.0, 2.27, 24.51], [6.68, 0.47, 0.0], [4.46, 2.27, 1.36], [4.46, 2.27, 24.51], [6.68, 3.2, 0.0], [4.46, 5.0, 1.36], [4.46, 5.0, 24.51], [6.68, 5.92, 0.0], [4.46, 7.73, 1.36], [4.46, 7.73, 24.51], [11.14, 3.2, 0.0], [8.91, 5.0, 1.36], [8.91, 5.0, 24.51], [11.14, 5.92, 0.0], [8.91, 7.73, 1.36], [8.91, 7.73, 24.51], [2.23, 1.38, 2.62], [-0.0, 0.47, 3.91], [2.22, 2.3, 5.19], [-0.0, 1.41, 6.48], [2.23, 0.51, 7.78], [-0.0, 2.32, 9.1], [2.22, 1.43, 10.34], [2.26, 2.31, 12.89], [2.26, 1.3, 15.56], [-0.0, 2.2, 16.87], [2.23, 0.41, 18.11], [-0.0, 1.33, 19.4], [2.22, 2.24, 20.69], [-0.0, 0.42, 21.96], [2.23, 1.36, 23.26], [6.68, 1.38, 2.62], [4.46, 0.47, 3.91], [6.68, 2.3, 5.19], [4.45, 1.41, 6.49], [6.68, 0.51, 7.78], [4.45, 2.34, 9.05], [6.68, 1.43, 10.34], [4.45, 0.51, 11.58], [6.65, 2.31, 12.89], [4.45, 0.36, 14.24], [6.64, 1.3, 15.56], [4.45, 2.22, 16.82], [6.68, 0.41, 18.11], [4.45, 1.32, 19.39], [6.68, 2.24, 20.68], [4.45, 0.43, 21.96], [6.69, 1.36, 23.26], [6.68, 4.11, 2.62], [4.45, 3.2, 3.91], [6.68, 5.04, 5.2], [4.45, 4.14, 6.49], [6.69, 3.24, 7.78], [4.45, 5.06, 9.06], [6.68, 4.16, 10.34], [4.45, 3.26, 11.59], [6.66, 5.01, 12.97], [4.45, 3.15, 14.29], [6.7, 4.01, 15.53], [4.45, 4.96, 16.82], [6.67, 3.14, 18.11], [4.45, 4.06, 19.38], [6.68, 4.98, 20.68], [4.45, 3.16, 21.97], [6.68, 4.09, 23.25], [6.68, 6.84, 2.62], [4.45, 5.92, 3.9], [6.68, 7.76, 5.19], [4.45, 6.87, 6.49], [6.69, 5.97, 7.77], [4.45, 7.79, 9.06], [6.65, 6.89, 10.37], [4.45, 5.98, 11.58], [6.62, 7.72, 12.99], [4.45, 5.83, 14.33], [6.66, 6.76, 15.53], [4.45, 7.71, 16.76], [6.68, 5.87, 18.1], [4.45, 6.79, 19.37], [6.68, 7.7, 20.68], [4.45, 5.88, 21.96], [6.68, 6.82, 23.26], [11.14, 4.11, 2.62], [8.91, 3.2, 3.91], [11.14, 5.04, 5.19], [8.91, 4.12, 6.5], [11.13, 3.24, 7.78], [8.91, 5.1, 9.07], [11.13, 4.16, 10.34], [8.91, 3.37, 11.62], [11.14, 5.0, 12.97], [8.91, 2.25, 14.28], [11.11, 4.01, 15.53], [8.91, 4.93, 16.77], [11.15, 3.15, 18.11], [8.91, 4.06, 19.39], [11.14, 4.98, 20.68], [8.91, 3.16, 21.96], [11.14, 4.09, 23.25], [11.14, 6.84, 2.62], [8.91, 5.92, 3.91], [11.14, 7.76, 5.19], [8.91, 6.86, 6.48], [11.13, 5.97, 7.78], [8.91, 7.8, 9.07], [11.17, 6.89, 10.37], [8.9, 6.04, 11.62], [11.19, 7.72, 12.98], [8.9, 5.82, 14.28], [11.16, 6.76, 15.54], [8.91, 7.67, 16.81], [11.14, 5.87, 18.1], [8.91, 6.77, 19.38], [11.14, 7.7, 20.68], [8.91, 5.89, 21.97], [11.14, 6.82, 23.26], [-0.01, 0.62, 11.73]]}, "notes_on_the_results": {"doubts": ["For Ge as an interstitial, or on a site beside an interstitial Mo atom, at the boundary: at its highest point along [1-10] the two sides have sheared by 0.6 Å, which one defect couldn't do to a wide boundary, so that barrier may depend on the cell's width.", "For Ge as an interstitial, or on a site beside an interstitial Mo atom, at the boundary: at its highest point along [11-1] the two sides have sheared by 0.5 Å, which one defect couldn't do to a wide boundary, so that barrier may depend on the cell's width."]}, "run_times": ["search for forms and paths on the learned potential PET-MAD, 27 runs (119 to 129 atoms): 1 to 3,217 s each on 8 vCPUs (AMD EPYC, Intel Xeon).", "search for forms and paths on the learned potential PET-MAD, 2 runs (119 to 121 atoms): 729 to 2,279 s each on 16 vCPUs (AMD EPYC).", "force constants on the learned potential PET-MAD, from which DFT's optimiser starts, 18 runs (119 to 121 atoms): 30 to 208 s each on 8 vCPUs (AMD EPYC, Intel Xeon).", "r²SCAN relaxations of forms, paths and saddles in the DFT code, 24 runs (119 to 121 atoms): 11 to 193 s each on one H100.", "r²SCAN single point, with a search for lower electronic states, in the DFT code, 26 runs (119 to 128 atoms): 33 to 58 s each on one H100.", "PBEsol stresses of the perfect crystal, for its lattice, in the DFT code (1 atoms): 5 s on 16 vCPUs (AMD EPYC).", "PBEsol single point, with a search for lower electronic states, in the DFT code, 11 runs (119 to 128 atoms): 19 to 24 s each on one H100.", "RPBE stresses of the perfect crystal, for its lattice, in the DFT code (1 atoms): 4 s on 16 vCPUs (AMD EPYC).", "RPBE single point, with a search for lower electronic states, in the DFT code, 11 runs (119 to 128 atoms): 16 to 26 s each on one H100.", "r²SCAN single point, with a search for lower electronic states, in the DFT code (120 atoms): 39 s on one H200.", "PBEsol single point, with a search for lower electronic states, in the DFT code (120 atoms): 22 s on one H200.", "RPBE single point, with a search for lower electronic states, in the DFT code (120 atoms): 23 s on one H200.", "r²SCAN relaxations of forms, paths and saddles in the DFT code, 5 runs (127 to 128 atoms): 414 to 1,269 s each on 8 vCPUs (AMD EPYC 9755).", "r²SCAN single point, with a search for lower electronic states, in the DFT code (128 atoms): 265 s on 16 vCPUs (AMD EPYC).", "PBEsol single point, with a search for lower electronic states, in the DFT code (128 atoms): 143 s on 16 vCPUs (AMD EPYC).", "RPBE single point, with a search for lower electronic states, in the DFT code (128 atoms): 108 s on 16 vCPUs (AMD EPYC)."]}